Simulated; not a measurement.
{"series": "Ions by the loss of L from Fe(CO)L (L neutral), in the gas", "what_changes": "the ligand L", "about": "These values are gathered from the members' own records, and the series may have further members that aren't given here. A pair of members is compared in the methods that have both. The methods disagree on it if two put it in opposite orders, each by more than any stated margin, and it's otherwise too close to tell if one is within that margin. Signs are counted likewise. A percentage is null where the mean size is within the margin. Agreement between methods doesn't show that they're right.", "quantities": [{"quantity": "the threshold at 0 K of dissociative ionisation, in eV", "methods_and_checks": ["A threshold is the least energy that an electron has to bring for the parts at rest, with no barrier or resonance calculated, and a negative one means that the step gives out energy. Single points in PySCF, in a triple-zeta basis with diffuse functions (quadruple zeta for CCSD(T)), on ωB97X-D3(BJ) structures, with a shared spin–orbit shift and, unless the value is vertical, zero-point energy. A member may never have been made. Each ion has the lowest form that any start reached. Other isomers weren't searched for, and may lie lower. The check that follows covers only the members that are marked as within it. On 16 measured thresholds of dissociative ionisation (of halomethanes, three hydrides and three carbonyls), ωB97M-V is off by a mean of 0.25 eV (2.1%), which passes the limit of 3% that was set beforehand, as do its trends."], "members": [{"member": "e⁻ + Fe(C4H6)(CO) → Fe(CO)⁺ + 1,3-C4H6 + 2 e⁻ (L = C4H6, butadiene)", "note": "ωB97M-V is 0.69 eV from CCSD(T) for this value, so the main value is unsure. CCSD(T) is unsure, since its triples move it by 0.94 eV for this value. Its own record has more doubts.", "ωB97M-V": 8.63, "PBE0-D3(BJ)": 8.98, "r²SCAN-D4": 9.68, "B2GP-PLYP-D3(BJ)": 8.88, "CCSD(T)": 9.32}, {"member": "e⁻ + Fe(CO)2 → Fe(CO)⁺ + CO + 2 e⁻ (L = CO, carbonyl)", "note": "ωB97M-V is 0.59 eV from CCSD(T) for this value, so the main value is unsure. CCSD(T) is unsure, since its triples move it by 0.94 eV for this value. Its own record has more doubts.", "ωB97M-V": 7.75, "PBE0-D3(BJ)": 8.15, "r²SCAN-D4": 8.6, "B2GP-PLYP-D3(BJ)": 8.51, "CCSD(T)": 8.35}, {"member": "e⁻ + Fe(CO)(NO) → Fe(CO)⁺ + NO + 2 e⁻ (L = NO, nitrosyl)", "note": "ωB97M-V is 0.42 eV from CCSD(T) for this value, so the main value is unsure. CCSD(T) is unsure, since its triples move it by 0.66 eV for this value. Its own record has more doubts.", "ωB97M-V": 8.59, "PBE0-D3(BJ)": 9.02, "r²SCAN-D4": 9.85, "B2GP-PLYP-D3(BJ)": 8.12, "CCSD(T)": 9.01}], "agreement": {"margin": 0.05, "all methods": {"on_each_member's_sign": {"agree": 3, "disagree": 0}, "on_each_pair's_order": {"agree": 1, "disagree": 2}}, "PBE0-D3(BJ) against ωB97M-V": {"on_each_member's_sign": {"agree": 3, "disagree": 0}, "on_each_pair's_order": {"agree": 2, "disagree": 0, "too_close_to_tell": 1}, "mean_difference": 0.393, "mean_absolute_difference_as_percent_of_the_mean_size": 4.7, "mean_absolute_difference_in_changes_between_members_as_percent_of_their_mean_size": 9.1}, "r²SCAN-D4 against ωB97M-V": {"on_each_member's_sign": {"agree": 3, "disagree": 0}, "on_each_pair's_order": {"agree": 2, "disagree": 0, "too_close_to_tell": 1}, "mean_difference": 1.05, "mean_absolute_difference_as_percent_of_the_mean_size": 12.7, "mean_absolute_difference_in_changes_between_members_as_percent_of_their_mean_size": 46.6}, "B2GP-PLYP-D3(BJ) against ωB97M-V": {"on_each_member's_sign": {"agree": 3, "disagree": 0}, "on_each_pair's_order": {"agree": 1, "disagree": 1, "too_close_to_tell": 1}, "mean_difference": 0.18, "mean_absolute_difference_as_percent_of_the_mean_size": 5.9, "mean_absolute_difference_in_changes_between_members_as_percent_of_their_mean_size": 139.8}, "CCSD(T) against ωB97M-V": {"on_each_member's_sign": {"agree": 3, "disagree": 0}, "on_each_pair's_order": {"agree": 2, "disagree": 0, "too_close_to_tell": 1}, "mean_difference": 0.57, "mean_absolute_difference_as_percent_of_the_mean_size": 6.8, "mean_absolute_difference_in_changes_between_members_as_percent_of_their_mean_size": 30.7}}}, {"quantity": "the threshold at 0 K of dissociative attachment, with the electron on what remains, in eV", "methods_and_checks": ["A threshold is the least energy that an electron has to bring for the parts at rest, with no barrier or resonance calculated, and a negative one means that the step gives out energy. Single points in PySCF, in a triple-zeta basis with diffuse functions (quadruple zeta for CCSD(T)), on ωB97X-D3(BJ) structures, with a shared spin–orbit shift and, unless the value is vertical, zero-point energy. A member may never have been made. Each ion has the lowest form that any start reached. Other isomers weren't searched for, and may lie lower. Thresholds of attachment aren't checked against measurements."], "members": [{"member": "e⁻ + Fe(C4H6)(CO) → Fe(CO)⁻ + 1,3-C4H6 (L = C4H6, butadiene)", "note": "In ωB97M-V, Fe(C4H6)(CO) is a mixture of spins (⟨S²⟩ is 2.20, against 2.00 for a pure triplet), and no energy is corrected for that. In ωB97M-V, Fe(CO)⁻ is a mixture of spins (⟨S²⟩ is 4.17, against 3.75 for a pure quartet), and no energy is corrected for that.", "ωB97M-V": 1.36, "PBE0-D3(BJ)": 1.43, "r²SCAN-D4": 1.73, "B2GP-PLYP-D3(BJ)": 1.55, "CCSD(T)": 1.42}, {"member": "e⁻ + Fe(CO)2 → Fe(CO)⁻ + CO (L = CO, carbonyl)", "note": "In the reference determinant of CCSD(T), Fe(CO)2 is a mixture of spins (⟨S²⟩ is 2.26, against 2.00 for a pure triplet), which makes CCSD(T) and B2GP-PLYP-D3(BJ) less sure. In ωB97M-V, Fe(CO)⁻ is a mixture of spins (⟨S²⟩ is 4.17, against 3.75 for a pure quartet), and no energy is corrected for that.", "ωB97M-V": 0.48, "PBE0-D3(BJ)": 0.6, "r²SCAN-D4": 0.64, "B2GP-PLYP-D3(BJ)": 1.18, "CCSD(T)": 0.45}, {"member": "e⁻ + Fe(CO)(NO) → Fe(CO)⁻ + NO (L = NO, nitrosyl)", "note": "In ωB97M-V, Fe(CO)(NO) is a mixture of spins (⟨S²⟩ is 2.26, against 0.75 for a pure doublet), and no energy is corrected for that. In ωB97M-V, Fe(CO)⁻ is a mixture of spins (⟨S²⟩ is 4.17, against 3.75 for a pure quartet), and no energy is corrected for that.", "ωB97M-V": 1.32, "PBE0-D3(BJ)": 1.48, "r²SCAN-D4": 1.9, "B2GP-PLYP-D3(BJ)": 0.79, "CCSD(T)": 1.11}], "agreement": {"margin": 0.05, "all methods": {"on_each_member's_sign": {"agree": 3, "disagree": 0}, "on_each_pair's_order": {"agree": 1, "disagree": 2}}, "PBE0-D3(BJ) against ωB97M-V": {"on_each_member's_sign": {"agree": 3, "disagree": 0}, "on_each_pair's_order": {"agree": 2, "disagree": 0, "too_close_to_tell": 1}, "mean_difference": 0.117, "mean_absolute_difference_as_percent_of_the_mean_size": 11.1, "mean_absolute_difference_in_changes_between_members_as_percent_of_their_mean_size": 10.2}, "r²SCAN-D4 against ωB97M-V": {"on_each_member's_sign": {"agree": 3, "disagree": 0}, "on_each_pair's_order": {"agree": 2, "disagree": 0, "too_close_to_tell": 1}, "mean_difference": 0.37, "mean_absolute_difference_as_percent_of_the_mean_size": 35.1, "mean_absolute_difference_in_changes_between_members_as_percent_of_their_mean_size": 47.7}, "B2GP-PLYP-D3(BJ) against ωB97M-V": {"on_each_member's_sign": {"agree": 3, "disagree": 0}, "on_each_pair's_order": {"agree": 1, "disagree": 1, "too_close_to_tell": 1}, "mean_difference": 0.12, "mean_absolute_difference_as_percent_of_the_mean_size": 44.9, "mean_absolute_difference_in_changes_between_members_as_percent_of_their_mean_size": 139.8}, "CCSD(T) against ωB97M-V": {"on_each_member's_sign": {"agree": 3, "disagree": 0}, "on_each_pair's_order": {"agree": 2, "disagree": 0, "too_close_to_tell": 1}, "mean_difference": -0.06, "mean_absolute_difference_as_percent_of_the_mean_size": 9.5, "mean_absolute_difference_in_changes_between_members_as_percent_of_their_mean_size": 30.7}}}]}